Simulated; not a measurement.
{"kind": "the pinning of a ferroelectric domain wall by a point defect", "material": "LiNbO₃", "phase": "the lithium niobate structure (R3c, on hexagonal axes), whose non-polar parent is R-3c", "condition": "on its own relaxed lattice", "wall": "180° wall on (11-20), the Y wall", "defect": "Sn in place of Nb, with a charge of −1", "site": "at (0, 0, 0) of the non-polar parent's rhombohedral cell", "method": "Plane-wave PAW DFT at 0 K, with no applied field and no zero-point energy, in our DFT code, whose builds are named with the runs below. The main method is r²SCAN+rVV10, on whose forces the structures were relaxed. The periodic cell has 220 sites and two walls, and is 28 Å long. Its vectors are held at the clean cell's, midway through a step. The defect repeats every 8.9 Å along the wall, one to 82 Å², and every energy is for that area. A uniform background balances its charge, with no correction. Its images make a charged sheet, whose field can attract a wall that is more polarisable than a domain. One wall was put at 4 places, 2.6 Å apart. At each, the defect began on its own site, wherever the switching had carried that, and its diffusion wasn't searched. Deep in a domain the defect lies 9.0 Å or more from either wall. Each time DFT relaxed it, the learned potential PET-MAD then relaxed 11 shaken copies, and DFT tried the lowest other forms that it found, and those from the wall's other places, if any. A wall's stated distance leaves out any slide or lean of under a fifth of a step. At its lowest place, the host's moves and any empty site count from a clean cell whose wall lies only about there, which can shift them by 0.1 Å or more. A climbing elastic band joins each place to the next. It began on the clean wall's path, and on another too where PET-MAD found a lower one from other orders of the moving rows. The values in r²SCAN, PBEsol, LDA and HSE06 are single points on the main method's structures, stretched to each one's own lattice, which tend to agree better than separate relaxations would. A step has separate humps for Li's and Nb's crossings, and the LDA's higher one can differ from the main method's, so no barrier is given in the LDA, and its energies at the bands' tops may lie under its own tops. Our DFT code's energies are on a shifted 2×2×1 k-mesh, at a cutoff of 540 eV (510 in HSE06). Its search for lower electronic states was on for each of those points, which were closed shells, without spin.", "numerical_checks": "For 55 cases in AlN, GaN and ZnO, a cell of 1.5 or 2 times the area, with longer columns, changed 54 bindings by 0.012 eV on average (7% of their mean size, and 0.15 eV at most, though some under 0.04 eV rose by half or more), and one by 0.22 eV, or 46% (GaN's N vacancy with a charge of +3, which took another form in the wider cell). But the barrier through the defect, less the clean wall's, fell in 46 of the 47 that have one, on average by about 100% of its mean size, and in nine enough to change its sign. For three defects in PbTiO₃, at 2.25 times the area, those two changes were 27% and 87%. For six at HfO₂'s Pbca wall, at twice the area, they were 7% and 104%, and for a charged vacancy the second changed sign. At another of HfO₂'s (010) walls three bindings fell by 8 to 38%, most for a charged vacancy that had held the wall partway through a step. So barriers, and such bindings, hold only for the cell that is named. Other walls of fluorites, and the niobates, hadn't been compared so. In 16 cases VASP's bindings on the same structures differed by 4% on average. Three times as many shaken copies changed none of 15 defects in AlN, HfO₂ and PbTiO₃ by over 1 meV, but shakes can miss a lower form altogether. Only fluorites can have had such starts, and the method says if they did. ", "series": ["The 180° wall on (11-20), the Y wall, in LiNbO₃, on its own relaxed lattice, with a defect at (0, 0, 0) of the non-polar parent's rhombohedral cell, in a supercell of 220 sites, changing the defect"], "lab_check": "No measured barrier or binding energy was found, nor any directly measured wall energy, so those are unchecked. The main method met all three marks on walls' structure, which were set beforehand. Across LiNbO₃'s Y wall Nb's shift changes by 55.5 pm, against an imaged 55 (1% more), and goes from −90% to +90% in 4.8 Å, against 2.6 to 5.2 (arXiv:1807.06525). The Y wall is 11% lower than the X wall, and is the one that real domains favour (as quoted in arXiv:1611.02059).", "frame": "The wall lies in the xy plane, with the domain A above it and B below, and a step moves it upwards, so that B grows. From the non-polar parent, A's cations are shifted against its anions towards +x, and B's towards −x, and at a 90° wall both towards +z as well. A row is a line of atoms along x.", "meanings": "The binding energy is how far the lowest of the wall's places lies below the defect deep in the domain that it prefers. It's about zero or negative for a defect that repels the wall. The highest climb is the largest rise from any place to a later one as the wall passes, where steps beyond those calculated are taken to have the clean barrier.", "binding_energy_eV": {"r²SCAN+rVV10": 0.143, "r²SCAN": 0.146, "PBEsol": 0.115, "LDA": 0.098, "HSE06": 0.144}, "energy_deep_in_B_less_that_deep_in_A_eV": {"r²SCAN+rVV10": 0.0, "r²SCAN": 0.0, "PBEsol": 0.001, "LDA": 0.003, "HSE06": -0.001}, "clean_wall's_barrier_eV": {"r²SCAN+rVV10": 0.212, "r²SCAN": 0.214, "PBEsol": 0.172}, "barrier_of_the_step_through_the_defect_upwards_and_downwards_eV": {"r²SCAN+rVV10": [0.138, 0.138], "r²SCAN": [0.127, 0.126], "PBEsol": [0.11, 0.108], "HSE06": [0.114, 0.112]}, "highest_climb_to_pass_the_defect_upwards_and_downwards_eV": {"r²SCAN+rVV10": [0.355, 0.355], "r²SCAN": [0.359, 0.36], "PBEsol": [0.288, 0.287], "HSE06": [0.363, 0.364]}, "as_the_wall_passes": {"states": ["defect deep in A", "wall 3.9 Å below the defect", "top of band 1", "wall 1.3 Å below the defect", "top of band 2", "wall 1.3 Å above the defect", "top of band 3", "wall 3.8 Å above the defect", "defect deep in B"], "energies_eV": {"r²SCAN+rVV10": [0.0, -0.074, 0.115, -0.143, -0.005, -0.142, 0.116, -0.074, 0.0], "r²SCAN": [0.0, -0.077, 0.108, -0.146, -0.019, -0.145, 0.109, -0.077, 0.0], "PBEsol": [0.0, -0.059, 0.097, -0.115, -0.006, -0.114, 0.098, -0.059, 0.001], "LDA": [0.0, -0.046, 0.093, -0.098, 0.019, -0.097, 0.094, -0.044, 0.003], "HSE06": [0.0, -0.078, 0.107, -0.144, -0.03, -0.142, 0.107, -0.079, -0.001]}}, "in_r²SCAN+rVV10": {"clean_wall_energy_mJ_per_m2": 174, "single_domain": {"lattice_Å": {"a": 5.117, "c": 13.838}, "change_of_polarisation_as_the_wall_passes_by_Berry_phases_µC_per_cm2": 165.4}, "deep_in_A": {"Sn in place of Nb": {"distances_to_the_nearest_counter_ions_Å": [2.01, 2.01, 2.02, 2.1, 2.1, 2.1], "Bader_charge": 2.62}, "furthest_move_of_a_host_atom": "O, by 0.12 Å"}, "deep_in_B": {"Sn in place of Nb": {"distances_to_the_nearest_counter_ions_Å": [2.01, 2.01, 2.02, 2.1, 2.1, 2.1], "Bader_charge": 2.62}, "furthest_move_of_a_host_atom": "O, by 0.12 Å"}, "at_the_lowest_of_the_wall's_places": {"Sn in place of Nb": {"distances_to_the_nearest_counter_ions_Å": [2.02, 2.03, 2.03, 2.05, 2.07, 2.08], "Bader_charge": 2.63}, "furthest_move_of_a_host_atom": "Nb, by 0.12 Å"}}, "from_the_last_filled_level_to_the_first_empty_one_on_the_k-mesh_deep_in_A_deep_in_B_and_at_the_lowest_place_eV": {"r²SCAN+rVV10": [3.56, 3.56, 3.52], "HSE06": [4.56, 4.56, 4.52], "with_the_walls_and_no_defect": {"r²SCAN+rVV10": 3.61, "HSE06": 4.6}}, "structure_in_r²SCAN+rVV10": {"about": "The atoms within 3.9 Å of the defect at the lowest of the wall's places, in Å from it.", "atoms": ["Sn 0.000 0.000 0.000", "O 1.014 -0.182 1.732", "O 1.155 -1.369 -0.951", "O 1.064 1.585 -0.694", "O -1.203 0.200 -1.651", "O -1.330 -1.434 0.686", "O -1.302 1.343 0.920", "Li -2.939 -0.030 0.016", "Li -0.592 -1.417 2.562", "Li -0.620 2.955 0.011", "Li 0.550 1.489 -2.595", "Li 1.679 1.494 2.546", "Li 1.722 -2.999 0.032", "Li -1.792 -1.433 -2.595", "O 1.009 -2.897 1.892", "Nb 2.132 -1.491 -2.542", "O 1.008 3.136 1.547", "O -1.208 -3.070 -1.635", "O -1.110 2.955 -1.934", "Nb -2.257 -2.945 -0.007", "Nb -2.217 1.537 2.548", "Nb 2.332 2.909 -0.046", "Nb 2.383 -1.375 2.521", "O 1.242 -0.131 -3.565", "O -1.340 0.186 3.559", "Nb -2.426 1.435 -2.590", "O 3.326 1.651 0.973", "O 3.339 -1.652 0.930"]}, "run_times": ["r²SCAN+rVV10 relaxation of the unit cell in our DFT code, with starts or steps proposed by the learned potential PET-MAD, and its Berry phases (10 atoms): 77 s on 8 vCPUs (AMD EPYC).", "r²SCAN+rVV10 relaxations and elastic bands of a clean wall in our DFT code, with starts or steps proposed by the learned potential PET-MAD (110 atoms): 1,343 s on 8 vCPUs (AMD EPYC).", "r²SCAN+rVV10 single points in our DFT code, with a search for lower electronic states, 3 runs (110 to 220 atoms): 279 to 1,358 s each on 16 vCPUs (AMD EPYC).", "r²SCAN+rVV10 relaxations and elastic bands of the clean wall in the defect's cell, in our DFT code, with starts or steps proposed by the learned potential PET-MAD (220 atoms): 1,283 s on 32 vCPUs (AMD EPYC).", "r²SCAN+rVV10 relaxations of the defect with the wall at one place, in our DFT code, with starts or steps proposed by the learned potential PET-MAD, 6 runs (220 atoms): 263 to 594 s each on 16 vCPUs (AMD EPYC, Intel Xeon).", "r²SCAN+rVV10 relaxations in our DFT code, where the defect's forms at the wall's places differed, from each other's: 12 s on 16 vCPUs (Intel Xeon).", "r²SCAN+rVV10 elastic bands of one step of the wall, in our DFT code, with starts or steps proposed by the learned potential PET-MAD, 3 runs (220 atoms): 1,113 to 1,926 s each on 16 vCPUs (AMD EPYC, Intel Xeon).", "r²SCAN relaxation of the unit cell in our DFT code, with starts or steps proposed by the learned potential PET-MAD, and its Berry phases (10 atoms): 94 s on 8 vCPUs (AMD EPYC).", "r²SCAN single points in our DFT code, with a search for lower electronic states, 2 runs (220 atoms): 487 to 3,294 s each on 16 vCPUs (AMD EPYC, Intel Xeon).", "PBEsol relaxation of the unit cell in our DFT code, with starts or steps proposed by the learned potential PET-MAD, and its Berry phases (10 atoms): 50 s on 8 vCPUs (AMD EPYC).", "PBEsol single points in our DFT code, with a search for lower electronic states, 2 runs (220 atoms): 149 to 308 s each on 16 vCPUs (AMD EPYC).", "LDA relaxation of the unit cell in our DFT code, with starts or steps proposed by the learned potential PET-MAD, and its Berry phases (10 atoms): 43 s on 8 vCPUs (AMD EPYC).", "LDA single points in our DFT code, with a search for lower electronic states, 2 runs (220 atoms): 140 to 533 s each on 16 vCPUs (AMD EPYC, Intel Xeon).", "HSE06 relaxation of the unit cell in our DFT code, with starts or steps proposed by the learned potential PET-MAD (10 atoms): 138 s on 8 vCPUs (AMD EPYC).", "HSE06 single points in our DFT code, with a search for lower electronic states (220 atoms): 99 s on one H200.", "HSE06 single points in our DFT code, with a search for lower electronic states (220 atoms): 6,428 s on 32 vCPUs (Intel Xeon)."]}